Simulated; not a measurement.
{"formula": "C18H26N2O20Yb2", "space_group": "P-1", "property": "band gap", "method": {"name": "HSE06, without phonons or spin–orbit coupling", "program": "dft", "known_error": "We have no test on such magnets, and in our tests on 44 magnetic insulators of 3d metals HSE06 missed the measured gap by 0.7 eV on average."}, "notes": ["Spin–orbit coupling, which is left out, splits a partly filled f shell, and may change this gap markedly.", "The remaining notes are on the crystal's structure and ground state.", "r²SCAN binds trivalent Yb too weakly, by about 0.6 eV for each Yb atom beyond its usual error, and divalent YbCl₂ by 0.4, in our tests against measurement. It also puts Yb's filled 4f levels too high, which narrows the gap of a compound of divalent Yb or closes it.", "r²SCAN+rVV10 can choose the wrong magnetic order, or give one to a crystal that really has none."], "caution": "The crystal's structure or ground state is in some doubt; see the notes after the results.", "structure": {"cell": {"a": 5.27, "b": 8.625, "c": 15.114, "alpha": 107.82, "beta": 90.74, "gamma": 95.22}, "sites": [["N", "2i", 0.1494, 0.1455, 0.3879], ["H", "2i", 0.0855, 0.2256, 0.2747], ["H", "2i", 0.0576, 0.0163, 0.6447], ["H", "2i", 0.0368, 0.9017, 0.8972], ["H", "2i", 0.2911, 0.8781, 0.1567], ["H", "2i", 0.2598, 0.9548, 0.0279], ["H", "2i", 0.2102, 0.5809, 0.568], ["H", "2i", 0.2385, 0.0863, 0.5057], ["H", "2i", 0.1365, 0.742, 0.9033], ["H", "2i", 0.3221, 0.1394, 0.6508], ["H", "2i", 0.4959, 0.7664, 0.1745], ["H", "2i", 0.3438, 0.6479, 0.0322], ["H", "2i", 0.4567, 0.0708, 0.103], ["H", "2i", 0.4356, 0.3833, 0.0569], ["Yb", "2i", 0.0615, 0.6507, 0.2584], ["C", "2i", 0.218, 0.2333, 0.3318], ["C", "2i", 0.2237, 0.4645, 0.9074], ["C", "2i", 0.3095, 0.7253, 0.4332], ["C", "2i", 0.3036, 0.1571, 0.4608], ["C", "2i", 0.3891, 0.6588, 0.5804], ["C", "2i", 0.4486, 0.3313, 0.3444], ["C", "2i", 0.4299, 0.5542, 0.9789], ["C", "2i", 0.4652, 0.7451, 0.5195], ["C", "2i", 0.5142, 0.4323, 0.282], ["O", "2i", 0.0426, 0.5418, 0.892], ["O", "2i", 0.1088, 0.6296, 0.4148], ["O", "2i", 0.1435, 0.1317, 0.6686], ["O", "2i", 0.1924, 0.8579, 0.9104], ["O", "2i", 0.2853, 1.0137, 0.0952], ["O", "2i", 0.231, 0.317, 0.8579], ["O", "2i", 0.3245, 0.8012, 0.1913], ["O", "2i", 0.2563, 0.5166, 0.7185], ["O", "2i", 0.3367, 0.4629, 0.235], ["O", "2i", 0.3848, 0.8007, 0.3761]], "relaxed_in": "r²SCAN+rVV10", "starting_structure": "a measured one from the Crystallography Open Database"}, "values": {"band_gap_eV": 4.56, "gap_type": "direct", "valence_top_at": "Γ", "conduction_bottom_at": "Γ", "least_direct_gap_eV": 4.56, "band_gap_with_spin_orbit_eV": null}, "ground_state": {"method": "r²SCAN+rVV10", "program": "dft", "energy_above_hull_meV_per_atom": 115, "band_gap_eV": 1.02, "band_gap_with_spin_orbit_eV": 0.8, "magnetic_order": "ferromagnetic", "kind_of_order_is_decided_in_this_method": false}, "notes_on_the_results": {"notes": ["Both edges belong to the minority spin.", "HSE06 with spin–orbit coupling isn't set up here for magnets. The change that the coupling makes in r²SCAN+rVV10 would leave a gap of 4.33 eV, but what it does to this partly filled shell there needn't hold in HSE06.", "The remaining notes are on the crystal's structure and ground state.", "Its volume ends 9% smaller than in the measured structure from which it began. The calculation leaves out thermal and zero-point expansion.", "The magnetic order is undecided, since the lowest states are too close to rank with confidence.", "The ground state's band edges weren't searched for again with spin–orbit coupling, so its gap with that may be too wide."]}, "run_times": {"this_property": ["HSE06 single point with band energies (68 atoms, 16 k-points, bands at 5 k-points, spin-polarised): 35 min on 32 vCPUs (AMD EPYC)."]}}